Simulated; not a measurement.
{"formula": "C5H7ClN2NiO4", "space_group": "Pna2_1", "property": "refractive index and optical absorption", "method": {"name": "r²SCAN+rVV10 by independent particles, moved to HSE06's gap, without excitons, local fields, phonons or spin–orbit coupling", "program": "dft", "known_error": "We have no test on magnets, and in our tests on 54 other crystals with direct gaps over 1.2 eV, it missed the refractive index measured below the gap by 3% on average."}, "notes": ["In a magnet one shift for all transitions is crude, and those within an ion's own shell, which colour many such crystals, are missing.", "The onsets share the error of HSE06's gap. In our tests on 44 magnetic insulators of 3d metals, HSE06 missed the measured gap, mostly an edge of absorption, by 0.7 eV on average, and was usually too wide.", "The remaining notes are on the crystal's structure and ground state.", "Without a U, the gap in r²SCAN+rVV10 of a compound with moments on an open d shell can be several times too narrow.", "r²SCAN+rVV10 can choose the wrong magnetic order, or give one to a crystal that really has none."], "caution": "Some of these results are doubtful; see the notes after them.", "values": {"refractive_index_at_long_wavelengths": 1.72, "electronic_permittivity": 2.95, "refractive_index_at_589_nm": 1.76, "refractive_index_at_589_nm_by_polarisation": {"along a": 1.82, "along b": 1.79, "along c": 1.65}, "birefringence_at_long_wavelengths": 0.163, "birefringence_at_589_nm": 0.175, "abbe_number": 24, "onset_of_direct_absorption_at_1_per_μm_eV": 3.59, "onset_above_band_gap_eV": 0.19, "onset_of_direct_absorption_at_10_per_μm_eV": 4.19, "direct_absorption_at_589_nm_per_μm": 0, "efficiency_of_an_ideal_solar_cell_0.5_μm_thick_by_direct_absorption_percent": 0.8}, "structure": {"cell": {"a": 10.628, "b": 11.567, "c": 6.827}, "sites": [["Ni", "4a", 0.2187, 0.1897, -0.0009], ["C", "4a", 0.0645, 0.8244, 0.4447], ["C", "4a", 0.1235, 0.3914, 0.7592], ["C", "4a", 0.1406, 0.4979, 0.6701], ["C", "4a", 0.1508, 0.9956, 0.256], ["C", "4a", 0.1682, 0.8895, 0.345], ["O", "4a", 0.0434, 0.1324, 0.9364], ["O", "4a", 0.0954, 0.731, 0.526], ["O", "4a", 0.0956, 0.7184, 1.0032], ["O", "4a", 0.2337, 0.5902, 0.2494], ["N", "4a", 0.2194, 0.3374, 0.8438], ["N", "4a", 0.2463, 0.0485, 0.1662], ["H", "4a", 0.0215, 0.7105, 0.9203], ["H", "4a", 0.033, 0.3489, 0.7605], ["H", "4a", 0.0597, 0.0371, 0.2548], ["H", "4a", 0.0639, 0.5436, 0.6002], ["H", "4a", 0.1612, 0.7512, 0.9197], ["H", "4a", 0.176, 0.6259, 0.1541], ["H", "4a", 0.214, 0.5081, 0.2587], ["Cl", "4a", 0.1679, 0.3132, 0.2809]], "relaxed_in": "r²SCAN+rVV10", "starting_structure": "a measured one from the Crystallography Open Database"}, "ground_state": {"method": "r²SCAN+rVV10", "program": "dft", "energy_above_hull_meV_per_atom": 172, "magnetic_order": "ferrimagnetic", "kind_of_order_is_decided_in_this_method": false}, "notes_on_the_results": {"notes": ["Every transition is moved up by 1.56 eV, which makes the least direct gap 3.41 eV, as in HSE06. That is also its band gap, to within 0.02 eV.", "The transition across r²SCAN+rVV10's least direct gap, at Γ, is weak: its Kane energy 2|p|²/m is 0.01 eV, as a mean over polarisations (0.00 along a, 0.00 along b and 0.03 along c). The first transition at that point whose mean Kane energy is 1 eV or more lies 2.59 eV higher.", "Some polarisation reaches 1 per μm at 3.45 eV, and at 3.99 eV all of them do, a spread of 0.53 eV. By axis, it is first reached at 3.94 eV along a, 3.99 eV along b and 3.46 eV along c. In between, the strongest absorption falls back to 0.53 per μm, at 3.90 eV.", "Up to 10 eV, the mean ε₂, smoothed by 0.1 eV, has 6 peaks, of which the lowest in energy and the most prominent are 1.3 at 4.3 eV, 2.4 at 5.5 eV, 2.5 at 6.2 eV and 2.1 at 8.9 eV.", "The order of its spins splits polarisations that the given structure makes alike, so the spread of the onsets is unsure, and the birefringence may owe something to that order.", "The remaining notes are on the crystal's structure and ground state.", "The magnetic order is undecided, since the lowest states are too close to rank with confidence.", "The gap depends on the order: in r²SCAN+rVV10 and on the same k-points, another state, with opposed spins and no net moment, has a gap that is 0.09 eV wider."]}, "run_times": {"this_property": ["HSE06 single point with band energies (80 atoms, 12 k-points, bands at 7 k-points, spin-polarised): 3.6 min on 32 vCPUs (AMD EPYC).", "r²SCAN+rVV10 single point with independent-particle optics (80 atoms, 54 k-points, 393 bands, k·p interpolation between the k-points, spin-polarised): 6.9 min on 16 vCPUs (AMD EPYC).", "r²SCAN+rVV10 single point with independent-particle optics (80 atoms, 54 k-points, 1 k-point for the optics, 125 empty bands, spin-polarised): 9.0 min on 16 vCPUs (AMD EPYC).", "Together these used 6.2 vCPU-hours."]}}